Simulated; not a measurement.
{"formula": "Sr2YSbO6", "space_group": "P2_1/c", "property": "point defect", "of": {"defect": "Li on Sr's site"}, "method": {"name": "HSE06 supercell at one k-point, with the atoms held where r²SCAN left them after a search in PBEsol, and corrected for its size", "program": "VASP 6.6.1, with our DFT code for the band gap and the permittivities, and pydefect 0.10.1 for the correction", "known_error": "Only two deep acceptors' levels were checked, which were 0.06 and 0.13 eV deeper than measured; it binds localised holes less deeply than our study in r²SCAN, by up to 2 eV in the widest gaps."}, "notes": ["Charges from +1 to −1 were calculated, in a supercell of 80 atoms whose images lie 11.6 Å apart. There, at one mean-value k-point, away from Γ, VASP relaxed nine defect structures with PBEsol, and then, with r²SCAN, the best at each charge that the defect held. A relaxation stops, often at its first step in the second functional, once it is predicted to gain under 4 meV more in the first or 8 meV in the second, and that gain is counted. One that runs out of steps may have up to 50 meV left. The size correction (after Kumagai and Oba) uses a static permittivity of 15.4 to 17.5 by axis.", "VASP then ran HSE06 on three of the defect's structures and on the perfect cell, with the atoms held. Those are the states that were stable in r²SCAN or might become so, and the hybrid hasn't tested any other charge. The valence-band top is the perfect cell's highest level, moved by r²SCAN's step from its k-point to the true top, and the gap of 5.8 eV is HSE06's by our DFT code. These values leave out spin–orbit coupling, which hardly changes the ground state's gap.", "This Li has no valence electron left to give once the defect's charge is −1, so at +1 the further holes are on the host's atoms. Only the nearest neighbours are listed, so longer bonds may be left out.", "The remaining notes are on the crystal's structure and ground state.", "The gap in r²SCAN is typically 20 to 30% too narrow, by our tests."], "caution": "Some of these results are doubtful; see the notes after them.", "values": {"host_band_gap_eV": 5.77, "stable_charges": [1, -1], "further_charges_may_be_stable": true, "transition_levels": [{"charges": "+1/-1", "above_valence_band_eV": 0.68, "below_conduction_band_eV": 5.09}]}, "structure": {"cell": {"a": 5.814, "b": 5.865, "c": 10.07, "beta": 125.03}, "sites": [["Sr", "4e", 0.2583, 0.0328, 0.7505], ["Y", "2a", 0, 0, 0], ["Sb", "2d", 0.5, 0, 0.5], ["O", "4e", 0.1893, 0.0201, 0.2651], ["O", "4e", 0.2683, 0.7008, 0.039], ["O", "4e", 0.3438, 0.228, 0.0414]], "relaxed_in": "r²SCAN", "starting_structure": "a calculated one from the Materials Project"}, "ground_state": {"method": "r²SCAN", "program": "our DFT code", "energy_above_hull_meV_per_atom": 0, "magnetic_order": "none"}, "notes_on_the_results": {"notes": ["As the Fermi level rises through the gap, the defect's charge goes from +1 to −1. (+1/−1) lies 0.68 eV above the valence-band top and 5.09 eV below the conduction-band bottom. It takes more than one electron at once, but there the charge 0 lies 0.02 eV higher, so near that a negative U isn't shown.", "Counting from the valence-band top, the study from r²SCAN's energies, in the same gap, has (+1/0) unsettled at 0.09 eV; (0/−1) at 1.08 eV. That study's energy at a charge of 0 isn't plain r²SCAN's, whose self-interaction tends to spread a carrier. The trapped hole's energy is taken from its orbital, as calculated in the same structure without that carrier.", "At a charge of −1, it has 4 O at 2.11 to 2.28 Å, where Sr had 8 O at 2.53 to 2.93 Å (of which 5 O are now 3.46 to 3.77 Å away), and lies 1.0 Å off the site. At a charge of +1, it has 4 O at 2.01 to 2.94 Å, where Sr had 8 O at 2.53 to 2.93 Å (of which 4 O are now 3.28 to 3.71 Å away), and lies 0.8 Å off the site, and one O atom has moved 1.0 Å towards the defect's site, and two O have formed a bond of 1.54 Å.", "With self-interaction taken out, the study in r²SCAN traps a hole 1.08 eV from the valence-band top, at a charge of 0. Methods can differ by half an eV or more on such a carrier, even on one structure.", "HSE06 often makes so wide a gap too narrow, by a few tenths of an eV or, in the widest, by over 2 eV, so levels may lie further from one edge or both than is given, and one just inside the true gap may be missed.", "The remaining notes are on the crystal's structure and ground state.", "Learned potentials relaxed some other structures of this formula and put them higher, and DFT didn't calculate them, so one may still be lower."]}, "run_times": {"this_property": ["Our DFT code, r²SCAN single point (20 atoms, 36 k-points): 12 s on 4 vCPUs (AMD EPYC).", "Our DFT code, HSE06 single point with band energies (20 atoms, 24 k-points, bands at 4 k-points): 97 s on 16 vCPUs (AMD EPYC).", "Our DFT code, r²SCAN single point with band energies (20 atoms, 64 k-points, bands at 4 k-points): 16 s on 4 vCPUs (AMD EPYC).", "Our DFT code, r²SCAN DFPT Γ-point phonons, permittivity and Born charges with their ground state (20 atoms, 36 k-points, further k-points of its own for the field's response): 40 s on 16 vCPUs (AMD EPYC).", "pydefect, finite-size charge corrections, 19 runs: 2 to 4 s each on 4 vCPUs, summing to 56 s.", "Its runs, timed or not, include those on the perfect crystal, and the semilocal search for the defect's structures."]}}